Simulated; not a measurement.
{"series": "Core levels after adsorption of SiH3(NiPr2) on bare oxides", "what_changes": "the oxide", "about": "These values are gathered from the members' own records, and the series may have further members that aren't given here. A pair of members is compared in the methods that have both. The methods disagree on it if two put it in opposite orders, each by more than any stated margin, and it's otherwise too close to tell if one is within that margin. Signs are counted likewise. A percentage is null where the mean size is within the margin. Agreement between methods doesn't show that they're right.", "quantities": [{"quantity": "Si 2p3/2 binding energy from the clean face's vacuum level, in eV", "methods_and_checks": ["Plane-wave PAW DFT in VASP 6.6.1, as the difference of total energies with and without a core hole, corrected on a surface for the hole's periodic images. Each functional takes the same structure, which r²SCAN+rVV10 in our DFT code relaxed, mostly from a learned potential's proposal. Each element's binding energies are tied to one measured line, so the functionals' agreement on their size shows little, and it's their changes between members that test them. The runs have a frozen core, and on our test molecules r²SCAN's 2p shifts of Al, Si, P and S were on average 6 to 7% larger than all-electron PySCF's, by up to 0.6 eV, and some metals' were off by as large a share or more. A small shift whose initial- and final-state parts nearly cancel can be off by a larger one. A member with unlike atoms of an element gives the sort that its note names. Unless the quantity names an element, that atom can be of another element from one member to the next, as the one that binds comes first. Outside metals each face has its own zero, its vacuum level, so a change of binding energy between faces includes that of their potentials, and spectra wouldn't show it as it stands. Members can differ in their site and coverage, and their own records have the known errors."], "members": [{"member": "bare MgO(100)", "note": "2p3/2 of Si in SiH3(NiPr2), bonded to 3 H and N, and to O of the surface; its sort is unchecked against measurements", "r²SCAN": 105.11, "HSE06": 105.13, "PBEsol": 105.03}, {"member": "bare α-Al₂O₃(0001)", "note": "2p3/2 of Si in SiH3(NiPr2), bonded to 3 H and N; its sort is unchecked against measurements", "r²SCAN": 106.39, "HSE06": 106.43, "PBEsol": 106.32}, {"member": "bare anatase TiO₂(101)", "note": "2p3/2 of Si in SiH3(NiPr2), bonded to 3 H and N; its sort is unchecked against measurements", "r²SCAN": 106.28, "HSE06": 106.36, "PBEsol": 106.17}, {"member": "bare monoclinic ZrO₂(-111)", "note": "2p3/2 of Si in SiH3(NiPr2), bonded to 3 H and N, and to O of the surface; its sort is unchecked against measurements", "r²SCAN": 105.87, "HSE06": 105.97, "PBEsol": 105.79}, {"member": "bare monoclinic HfO₂(-111)", "note": "2p3/2 of Si in SiH3(NiPr2), bonded to 3 H and N, and to O of the surface; its sort is unchecked against measurements", "r²SCAN": 105.72, "HSE06": 105.78, "PBEsol": 105.64}], "agreement": {"margin": 0.1, "all methods": {"on_each_member's_sign": {"agree": 5, "disagree": 0}, "on_each_pair's_order": {"agree": 9, "disagree": 0, "too_close_to_tell": 1}}, "HSE06 against r²SCAN": {"on_each_member's_sign": {"agree": 5, "disagree": 0}, "on_each_pair's_order": {"agree": 9, "disagree": 0, "too_close_to_tell": 1}, "mean_difference": 0.06, "mean_absolute_difference_as_percent_of_the_mean_size": 0.1, "mean_absolute_difference_in_changes_between_members_as_percent_of_their_mean_size": 6.4}, "PBEsol against r²SCAN": {"on_each_member's_sign": {"agree": 5, "disagree": 0}, "on_each_pair's_order": {"agree": 10, "disagree": 0}, "mean_difference": -0.084, "mean_absolute_difference_as_percent_of_the_mean_size": 0.1, "mean_absolute_difference_in_changes_between_members_as_percent_of_their_mean_size": 2.6}}}, {"quantity": "shift from free SiH3(NiPr2)'s Si bonded to 3 H and N, in eV", "methods_and_checks": ["Plane-wave PAW DFT in VASP 6.6.1, as the difference of total energies with and without a core hole, corrected on a surface for the hole's periodic images. Each functional takes the same structure, which r²SCAN+rVV10 in our DFT code relaxed, mostly from a learned potential's proposal. Each element's binding energies are tied to one measured line, so the functionals' agreement on their size shows little, and it's their changes between members that test them. The runs have a frozen core, and on our test molecules r²SCAN's 2p shifts of Al, Si, P and S were on average 6 to 7% larger than all-electron PySCF's, by up to 0.6 eV, and some metals' were off by as large a share or more. A small shift whose initial- and final-state parts nearly cancel can be off by a larger one. A member with unlike atoms of an element gives the sort that its note names. Unless the quantity names an element, that atom can be of another element from one member to the next, as the one that binds comes first. Outside metals each face has its own zero, its vacuum level, so a change of binding energy between faces includes that of their potentials, and spectra wouldn't show it as it stands. Members can differ in their site and coverage, and their own records have the known errors."], "members": [{"member": "bare MgO(100)", "note": "2p3/2 of Si in SiH3(NiPr2), bonded to 3 H and N, and to O of the surface; counted from free SiH3(NiPr2)'s Si bonded to 3 H and N; its sort is unchecked against measurements", "r²SCAN": -1.3, "HSE06": -1.31, "PBEsol": -1.36}, {"member": "bare α-Al₂O₃(0001)", "note": "2p3/2 of Si in SiH3(NiPr2), bonded to 3 H and N; counted from free SiH3(NiPr2)'s Si bonded to 3 H and N; its sort is unchecked against measurements", "r²SCAN": -0.02, "HSE06": -0.01, "PBEsol": -0.07}, {"member": "bare anatase TiO₂(101)", "note": "2p3/2 of Si in SiH3(NiPr2), bonded to 3 H and N; counted from free SiH3(NiPr2)'s Si bonded to 3 H and N; its sort is unchecked against measurements", "r²SCAN": -0.14, "HSE06": -0.08}, {"member": "bare monoclinic ZrO₂(-111)", "note": "2p3/2 of Si in SiH3(NiPr2), bonded to 3 H and N, and to O of the surface; counted from free SiH3(NiPr2)'s Si bonded to 3 H and N; its sort is unchecked against measurements", "r²SCAN": -0.54, "HSE06": -0.47, "PBEsol": -0.59}, {"member": "bare monoclinic HfO₂(-111)", "note": "2p3/2 of Si in SiH3(NiPr2), bonded to 3 H and N, and to O of the surface; counted from free SiH3(NiPr2)'s Si bonded to 3 H and N; its sort is unchecked against measurements", "r²SCAN": -0.69, "HSE06": -0.66, "PBEsol": -0.74}]}, {"quantity": "N 1s binding energy from the clean face's vacuum level, in eV", "methods_and_checks": ["Plane-wave PAW DFT in VASP 6.6.1, as the difference of total energies with and without a core hole, corrected on a surface for the hole's periodic images. Each functional takes the same structure, which r²SCAN+rVV10 in our DFT code relaxed, mostly from a learned potential's proposal. Each element's binding energies are tied to one measured line, so the functionals' agreement on their size shows little, and it's their changes between members that test them. The runs have a frozen core, and on our test molecules r²SCAN's 2p shifts of Al, Si, P and S were on average 6 to 7% larger than all-electron PySCF's, by up to 0.6 eV, and some metals' were off by as large a share or more. A small shift whose initial- and final-state parts nearly cancel can be off by a larger one. A member with unlike atoms of an element gives the sort that its note names. Unless the quantity names an element, that atom can be of another element from one member to the next, as the one that binds comes first. Outside metals each face has its own zero, its vacuum level, so a change of binding energy between faces includes that of their potentials, and spectra wouldn't show it as it stands. Members can differ in their site and coverage, and their own records have the known errors."], "members": [{"member": "bare MgO(100)", "note": "1s of N in SiH3(NiPr2), bonded to 2 C and Si; its sort is unchecked against measurements", "r²SCAN": 402.31, "HSE06": 402.33, "PBEsol": 402.5}, {"member": "bare α-Al₂O₃(0001)", "note": "1s of N in SiH3(NiPr2), bonded to 2 C and Si, and to Al of the surface; its sort is unchecked against measurements", "r²SCAN": 404.59, "HSE06": 404.68, "PBEsol": 404.72}, {"member": "bare anatase TiO₂(101)", "note": "1s of N in SiH3(NiPr2), bonded to 2 C and Si; its sort is unchecked against measurements", "r²SCAN": 403.5, "HSE06": 403.55, "PBEsol": 403.62}, {"member": "bare monoclinic ZrO₂(-111)", "note": "1s of N in SiH3(NiPr2), bonded to 2 C and Si; its sort is unchecked against measurements", "r²SCAN": 402.91, "HSE06": 402.99, "PBEsol": 403.09}, {"member": "bare monoclinic HfO₂(-111)", "note": "1s of N in SiH3(NiPr2), bonded to 2 C and Si, and to Hf of the surface; its sort is unchecked against measurements", "r²SCAN": 403.29, "HSE06": 403.38, "PBEsol": 403.47}], "agreement": {"margin": 0.1, "all methods": {"on_each_member's_sign": {"agree": 5, "disagree": 0}, "on_each_pair's_order": {"agree": 10, "disagree": 0}}, "HSE06 against r²SCAN": {"on_each_member's_sign": {"agree": 5, "disagree": 0}, "on_each_pair's_order": {"agree": 10, "disagree": 0}, "mean_difference": 0.066, "mean_absolute_difference_as_percent_of_the_mean_size": 0.0, "mean_absolute_difference_in_changes_between_members_as_percent_of_their_mean_size": 3.5}, "PBEsol against r²SCAN": {"on_each_member's_sign": {"agree": 5, "disagree": 0}, "on_each_pair's_order": {"agree": 10, "disagree": 0}, "mean_difference": 0.16, "mean_absolute_difference_as_percent_of_the_mean_size": 0.0, "mean_absolute_difference_in_changes_between_members_as_percent_of_their_mean_size": 3.7}}}, {"quantity": "shift from free SiH3(NiPr2)'s N bonded to 2 C and Si, in eV", "methods_and_checks": ["Plane-wave PAW DFT in VASP 6.6.1, as the difference of total energies with and without a core hole, corrected on a surface for the hole's periodic images. Each functional takes the same structure, which r²SCAN+rVV10 in our DFT code relaxed, mostly from a learned potential's proposal. Each element's binding energies are tied to one measured line, so the functionals' agreement on their size shows little, and it's their changes between members that test them. The runs have a frozen core, and on our test molecules r²SCAN's 2p shifts of Al, Si, P and S were on average 6 to 7% larger than all-electron PySCF's, by up to 0.6 eV, and some metals' were off by as large a share or more. A small shift whose initial- and final-state parts nearly cancel can be off by a larger one. A member with unlike atoms of an element gives the sort that its note names. Unless the quantity names an element, that atom can be of another element from one member to the next, as the one that binds comes first. Outside metals each face has its own zero, its vacuum level, so a change of binding energy between faces includes that of their potentials, and spectra wouldn't show it as it stands. Members can differ in their site and coverage, and their own records have the known errors."], "members": [{"member": "bare MgO(100)", "note": "1s of N in SiH3(NiPr2), bonded to 2 C and Si; counted from free SiH3(NiPr2)'s N bonded to 2 C and Si; its sort is unchecked against measurements", "r²SCAN": -1.32, "HSE06": -1.33, "PBEsol": -1.31}, {"member": "bare α-Al₂O₃(0001)", "note": "1s of N in SiH3(NiPr2), bonded to 2 C and Si, and to Al of the surface; counted from free SiH3(NiPr2)'s N bonded to 2 C and Si; its sort is unchecked against measurements", "r²SCAN": 0.96, "HSE06": 1.02, "PBEsol": 0.91}, {"member": "bare anatase TiO₂(101)", "note": "1s of N in SiH3(NiPr2), bonded to 2 C and Si; counted from free SiH3(NiPr2)'s N bonded to 2 C and Si; its sort is unchecked against measurements", "r²SCAN": -0.13, "HSE06": -0.11, "PBEsol": -0.19}, {"member": "bare monoclinic ZrO₂(-111)", "note": "1s of N in SiH3(NiPr2), bonded to 2 C and Si; counted from free SiH3(NiPr2)'s N bonded to 2 C and Si; its sort is unchecked against measurements", "r²SCAN": -0.72, "HSE06": -0.68, "PBEsol": -0.72}, {"member": "bare monoclinic HfO₂(-111)", "note": "1s of N in SiH3(NiPr2), bonded to 2 C and Si, and to Hf of the surface; counted from free SiH3(NiPr2)'s N bonded to 2 C and Si; its sort is unchecked against measurements", "r²SCAN": -0.35, "HSE06": -0.28, "PBEsol": -0.33}], "agreement": {"margin": 0.1, "all methods": {"on_each_member's_sign": {"agree": 5, "disagree": 0}, "on_each_pair's_order": {"agree": 10, "disagree": 0}}, "HSE06 against r²SCAN": {"on_each_member's_sign": {"agree": 5, "disagree": 0}, "on_each_pair's_order": {"agree": 10, "disagree": 0}, "mean_difference": 0.036, "mean_absolute_difference_as_percent_of_the_mean_size": 5.7, "mean_absolute_difference_in_changes_between_members_as_percent_of_their_mean_size": 3.9}, "PBEsol against r²SCAN": {"on_each_member's_sign": {"agree": 5, "disagree": 0}, "on_each_pair's_order": {"agree": 10, "disagree": 0}, "mean_difference": -0.016, "mean_absolute_difference_as_percent_of_the_mean_size": 4.0, "mean_absolute_difference_in_changes_between_members_as_percent_of_their_mean_size": 4.3}}}, {"quantity": "C 1s binding energy from the clean face's vacuum level, in eV", "methods_and_checks": ["Plane-wave PAW DFT in VASP 6.6.1, as the difference of total energies with and without a core hole, corrected on a surface for the hole's periodic images. Each functional takes the same structure, which r²SCAN+rVV10 in our DFT code relaxed, mostly from a learned potential's proposal. Each element's binding energies are tied to one measured line, so the functionals' agreement on their size shows little, and it's their changes between members that test them. The runs have a frozen core, and on our test molecules r²SCAN's 2p shifts of Al, Si, P and S were on average 6 to 7% larger than all-electron PySCF's, by up to 0.6 eV, and some metals' were off by as large a share or more. A small shift whose initial- and final-state parts nearly cancel can be off by a larger one. A member with unlike atoms of an element gives the sort that its note names. Unless the quantity names an element, that atom can be of another element from one member to the next, as the one that binds comes first. Outside metals each face has its own zero, its vacuum level, so a change of binding energy between faces includes that of their potentials, and spectra wouldn't show it as it stands. Members can differ in their site and coverage, and their own records have the known errors."], "members": [{"member": "bare MgO(100)", "note": "1s of C in SiH3(NiPr2), bonded to H, N and 2 C; its sort is unchecked against measurements", "r²SCAN": 289.81, "HSE06": 289.83, "PBEsol": 289.88}, {"member": "bare α-Al₂O₃(0001)", "note": "1s of C in SiH3(NiPr2), bonded to H, 2 C and N; its sort is unchecked against measurements", "r²SCAN": 291.2, "HSE06": 291.26, "PBEsol": 291.22}, {"member": "bare anatase TiO₂(101)", "note": "1s of C in SiH3(NiPr2), bonded to H, N and 2 C; its sort is unchecked against measurements", "r²SCAN": 291.09, "HSE06": 291.16, "PBEsol": 291.11}, {"member": "bare monoclinic ZrO₂(-111)", "note": "1s of C in SiH3(NiPr2), bonded to H, N and 2 C; its sort is unchecked against measurements", "r²SCAN": 290.25, "HSE06": 290.31, "PBEsol": 290.32}, {"member": "bare monoclinic HfO₂(-111)", "note": "1s of C in SiH3(NiPr2), bonded to H, N and 2 C; its sort is unchecked against measurements", "r²SCAN": 290.62, "HSE06": 290.69, "PBEsol": 290.69}], "agreement": {"margin": 0.1, "all methods": {"on_each_member's_sign": {"agree": 5, "disagree": 0}, "on_each_pair's_order": {"agree": 9, "disagree": 0, "too_close_to_tell": 1}}, "HSE06 against r²SCAN": {"on_each_member's_sign": {"agree": 5, "disagree": 0}, "on_each_pair's_order": {"agree": 9, "disagree": 0, "too_close_to_tell": 1}, "mean_difference": 0.056, "mean_absolute_difference_as_percent_of_the_mean_size": 0.0, "mean_absolute_difference_in_changes_between_members_as_percent_of_their_mean_size": 3.0}, "PBEsol against r²SCAN": {"on_each_member's_sign": {"agree": 5, "disagree": 0}, "on_each_pair's_order": {"agree": 10, "disagree": 0}, "mean_difference": 0.05, "mean_absolute_difference_as_percent_of_the_mean_size": 0.0, "mean_absolute_difference_in_changes_between_members_as_percent_of_their_mean_size": 4.1}}}, {"quantity": "shift from free SiH3(NiPr2)'s C bonded to H, N and 2 C, in eV", "methods_and_checks": ["Plane-wave PAW DFT in VASP 6.6.1, as the difference of total energies with and without a core hole, corrected on a surface for the hole's periodic images. Each functional takes the same structure, which r²SCAN+rVV10 in our DFT code relaxed, mostly from a learned potential's proposal. Each element's binding energies are tied to one measured line, so the functionals' agreement on their size shows little, and it's their changes between members that test them. The runs have a frozen core, and on our test molecules r²SCAN's 2p shifts of Al, Si, P and S were on average 6 to 7% larger than all-electron PySCF's, by up to 0.6 eV, and some metals' were off by as large a share or more. A small shift whose initial- and final-state parts nearly cancel can be off by a larger one. A member with unlike atoms of an element gives the sort that its note names. Unless the quantity names an element, that atom can be of another element from one member to the next, as the one that binds comes first. Outside metals each face has its own zero, its vacuum level, so a change of binding energy between faces includes that of their potentials, and spectra wouldn't show it as it stands. Members can differ in their site and coverage, and their own records have the known errors."], "members": [{"member": "bare MgO(100)", "note": "1s of C in SiH3(NiPr2), bonded to H, N and 2 C; counted from free SiH3(NiPr2)'s C bonded to H, N and 2 C; its sort is unchecked against measurements", "r²SCAN": -1.55, "HSE06": -1.57, "PBEsol": -1.55}, {"member": "bare α-Al₂O₃(0001)", "note": "1s of C in SiH3(NiPr2), bonded to H, 2 C and N; counted from free SiH3(NiPr2)'s C bonded to H, N and 2 C; its sort is unchecked against measurements", "r²SCAN": -0.16, "HSE06": -0.14}, {"member": "bare anatase TiO₂(101)", "note": "1s of C in SiH3(NiPr2), bonded to H, N and 2 C; counted from free SiH3(NiPr2)'s C bonded to H, N and 2 C; its sort is unchecked against measurements", "r²SCAN": -0.27, "HSE06": -0.25, "PBEsol": -0.32}, {"member": "bare monoclinic ZrO₂(-111)", "note": "1s of C in SiH3(NiPr2), bonded to H, N and 2 C; counted from free SiH3(NiPr2)'s C bonded to H, N and 2 C; its sort is unchecked against measurements", "r²SCAN": -1.11, "HSE06": -1.09, "PBEsol": -1.11}, {"member": "bare monoclinic HfO₂(-111)", "note": "1s of C in SiH3(NiPr2), bonded to H, N and 2 C; counted from free SiH3(NiPr2)'s C bonded to H, N and 2 C; its sort is unchecked against measurements", "r²SCAN": -0.73, "HSE06": -0.72, "PBEsol": -0.74}]}, {"quantity": "shift from free SiH3(NiPr2)'s C bonded to 3 H and C, in eV", "methods_and_checks": ["Plane-wave PAW DFT in VASP 6.6.1, as the difference of total energies with and without a core hole, corrected on a surface for the hole's periodic images. Each functional takes the same structure, which r²SCAN+rVV10 in our DFT code relaxed, mostly from a learned potential's proposal. Each element's binding energies are tied to one measured line, so the functionals' agreement on their size shows little, and it's their changes between members that test them. The runs have a frozen core, and on our test molecules r²SCAN's 2p shifts of Al, Si, P and S were on average 6 to 7% larger than all-electron PySCF's, by up to 0.6 eV, and some metals' were off by as large a share or more. A small shift whose initial- and final-state parts nearly cancel can be off by a larger one. A member with unlike atoms of an element gives the sort that its note names. Unless the quantity names an element, that atom can be of another element from one member to the next, as the one that binds comes first. Outside metals each face has its own zero, its vacuum level, so a change of binding energy between faces includes that of their potentials, and spectra wouldn't show it as it stands. Members can differ in their site and coverage, and their own records have the known errors."], "members": [{"member": "bare MgO(100)", "note": "1s of C in SiH3(NiPr2), bonded to 3 H and C; counted from free SiH3(NiPr2)'s C bonded to 3 H and C; its sort is unchecked against measurements", "r²SCAN": -1.13, "HSE06": -1.15, "PBEsol": -1.13}, {"member": "bare α-Al₂O₃(0001)", "note": "1s of C in SiH3(NiPr2), bonded to 3 H and C; counted from free SiH3(NiPr2)'s C bonded to 3 H and C; its sort is unchecked against measurements", "r²SCAN": -0.48, "HSE06": -0.48, "PBEsol": -0.54}, {"member": "bare anatase TiO₂(101)", "note": "1s of C in SiH3(NiPr2), bonded to 3 H and C; counted from free SiH3(NiPr2)'s C bonded to 3 H and C; its sort is unchecked against measurements", "r²SCAN": -0.19, "HSE06": -0.17, "PBEsol": -0.25}, {"member": "bare monoclinic ZrO₂(-111)", "note": "1s of C in SiH3(NiPr2), bonded to 3 H and C; counted from free SiH3(NiPr2)'s C bonded to 3 H and C; its sort is unchecked against measurements", "r²SCAN": -0.81, "HSE06": -0.79, "PBEsol": -0.81}, {"member": "bare monoclinic HfO₂(-111)", "note": "1s of C in SiH3(NiPr2), bonded to 3 H and C; the mean of 2 at -0.61 and 2 at -0.33 in r²SCAN; counted from free SiH3(NiPr2)'s C bonded to 3 H and C; its sort is unchecked against measurements", "r²SCAN": -0.47, "HSE06": -0.46, "PBEsol": -0.5}], "agreement": {"margin": 0.1, "all methods": {"on_each_member's_sign": {"agree": 5, "disagree": 0}, "on_each_pair's_order": {"agree": 9, "disagree": 0, "too_close_to_tell": 1}}, "HSE06 against r²SCAN": {"on_each_member's_sign": {"agree": 5, "disagree": 0}, "on_each_pair's_order": {"agree": 9, "disagree": 0, "too_close_to_tell": 1}, "mean_difference": 0.006, "mean_absolute_difference_as_percent_of_the_mean_size": 2.3, "mean_absolute_difference_in_changes_between_members_as_percent_of_their_mean_size": 4.5}, "PBEsol against r²SCAN": {"on_each_member's_sign": {"agree": 5, "disagree": 0}, "on_each_pair's_order": {"agree": 9, "disagree": 0, "too_close_to_tell": 1}, "mean_difference": -0.03, "mean_absolute_difference_as_percent_of_the_mean_size": 4.9, "mean_absolute_difference_in_changes_between_members_as_percent_of_their_mean_size": 8.1}}}, {"quantity": "shift from the substrate's own line, of a surface atom that the species has changed, in eV", "methods_and_checks": ["Plane-wave PAW DFT in VASP 6.6.1, as the difference of total energies with and without a core hole, corrected on a surface for the hole's periodic images. Each functional takes the same structure, which r²SCAN+rVV10 in our DFT code relaxed, mostly from a learned potential's proposal. Each element's binding energies are tied to one measured line, so the functionals' agreement on their size shows little, and it's their changes between members that test them. The runs have a frozen core, and on our test molecules r²SCAN's 2p shifts of Al, Si, P and S were on average 6 to 7% larger than all-electron PySCF's, by up to 0.6 eV, and some metals' were off by as large a share or more. A small shift whose initial- and final-state parts nearly cancel can be off by a larger one. A member with unlike atoms of an element gives the sort that its note names. Unless the quantity names an element, that atom can be of another element from one member to the next, as the one that binds comes first. Outside metals each face has its own zero, its vacuum level, so a change of binding energy between faces includes that of their potentials, and spectra wouldn't show it as it stands. Members can differ in their site and coverage, and their own records have the known errors."], "members": [{"member": "bare MgO(100)", "note": "1s of surface O bonded to 5 Mg, and to Si of the species; its sort is unchecked against measurements", "r²SCAN": 1.38, "HSE06": 1.4, "PBEsol": 1.28}, {"member": "bare α-Al₂O₃(0001)", "note": "2p3/2 of surface Al bonded to 3 O, and to N of the species; its sort is unchecked against measurements", "r²SCAN": -0.44, "HSE06": -0.39, "PBEsol": -0.34}, {"member": "bare anatase TiO₂(101)", "note": "2p3/2 of surface Ti bonded to 5 O and H; its own record has a doubt; its sort is unchecked against measurements. Its energy was slow to settle, probably as electrons drifted into a level that the hole pulls down, so every functional's value may include some or all of that transfer.", "HSE06": -0.22, "PBEsol": -0.15}, {"member": "bare monoclinic ZrO₂(-111)", "note": "1s of surface O bonded to 3 Zr, and to Si of the species; its sort is unchecked against measurements", "r²SCAN": 0.78, "HSE06": 0.78, "PBEsol": 0.71}, {"member": "bare monoclinic HfO₂(-111)", "note": "4f7/2 of surface Hf bonded to 6 O, and to N of the species; its sort is unchecked against measurements", "r²SCAN": -0.04, "HSE06": -0.01, "PBEsol": -0.05}]}]}